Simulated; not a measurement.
{"formula": "HgBeTe2", "space_group": "Pmc2_1", "property": "orbital make-up of the electronic states", "method": {"name": "r²SCAN+rVV10, with Löwdin's projections of the states", "program": "our DFT code", "known_error": "In our tests on 61 crystals, our DFT code and VASP agreed within 0.05 eV on a centre and 1 point on a share nine times in ten, but another choice of orbitals often changes a share by 10 to 60% of itself, and typically moves a centre by 0.1 eV, or by 0.3 for an early metal's d and 0.7 for a metal's p."}, "notes": ["Our DFT code projects the states on free atoms' orbitals, made orthogonal by Löwdin's method, and our own script averages over energy, so counts and shares are approximate.", "A shell's centre is the mean energy of the middle 80% of its filled states, over all its element's atoms, and its marks are the means around their 10% and 90% points. Its count includes its share of the bonds, so a formally empty shell has one too.", "Energies are from the valence-band top, and states are counted down to −17 eV. A shell may have gaps between its marks, so its centre is a mean and needn't be a level. Weight in a distant band can pull a mark far out, and the centre too.", "The shares of the highest filled and the lowest empty state are means over any states that are degenerate with them. Those within 0.3 eV can differ, since a flatter band nearby can outweigh that state.", "These states are calculated without spin–orbit coupling, which would split Hg 5d and Te 5p.", "The remaining notes are on the crystal's structure and ground state.", "Without spin–orbit coupling, a narrow gap in r²SCAN+rVV10 of a compound of Sb, Te, Hg or Tl can be too wide as well as too narrow.", "With spin–orbit coupling a gap in r²SCAN+rVV10 is usually too narrow, so it needn't be nearer the real one than the gap without."], "caution": "Some of these results are doubtful; see the notes after them.", "structure": {"cell": {"a": 4.214, "b": 7.481, "c": 7.079}, "sites": [["Hg", "2a", 0, 0.1721, 0], ["Be", "2b", 0.5, 0.343, 0.4889], ["Te", "2a", 0, 0.19, 0.3944], ["Te", "2b", 0.5, 0.3668, 0.8352]], "relaxed_in": "r²SCAN+rVV10", "starting_structure": "a calculated one from the Alexandria database"}, "values": {"filled_shells": {"Hg 5d": {"electrons_per_atom": 10.0, "centre_eV": -7.27, "lower_mark_eV": -7.5, "upper_mark_eV": -6.5}, "Te 5s": {"electrons_per_atom": 1.6, "centre_eV": -11.63, "lower_mark_eV": -12.3, "upper_mark_eV": -8.0}, "Te 5p": {"electrons_per_atom": 4.5, "centre_eV": -2.9, "lower_mark_eV": -5.9, "upper_mark_eV": -1.0}}, "shares_within_0.3_eV_of_the_valence_band_top_percent": {"Te 5p": 91, "Hg 5d": 5, "the rest": 4}, "shares_within_0.3_eV_of_the_conduction_band_bottom_percent": {"Te 5p": 30, "Te 5s": 8, "Hg 5d": 1, "the rest": 62}, "shares_of_the_highest_filled_state_percent": {"Te 5p": 93, "Hg 5d": 5, "the rest": 2}, "shares_of_the_lowest_empty_state_percent": {"Te 5p": 25, "Te 5s": 10, "Hg 5d": 1, "the rest": 64}}, "ground_state": {"method": "r²SCAN+rVV10", "program": "our DFT code", "energy_above_hull_meV_per_atom": 36, "magnetic_order": "none"}, "notes_on_the_results": {"notes": ["The rest of the states lies in shells that aren't named, such as most elements' outer s, or in no orbital, as between the atoms. At the conduction-band bottom it is so large that the named shells are a poor description. Most metals' empty p shells aren't projected on, so their neighbours' counts and shares take in part of that weight."]}, "run_times": {"this_property": ["Our DFT code, r²SCAN+rVV10 single point with density of states (8 atoms, 112 k-points, 832-point k-mesh for the density of states): 30 s on 16 vCPUs (AMD EPYC)."]}}